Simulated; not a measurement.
{"property": "adsorption energy", "adsorbate": "CF3", "adsorbate_name": "trifluoromethyl radical", "adsorbate_formula": "CF3", "surface": "bare monoclinic HfO₂(-111)", "series": ["Adsorption of CFx on bare monoclinic HfO₂(-111), changing the number of F", "Adsorption of CF3 on bare oxides, changing the oxide", "Adsorption of CF3 on monoclinic HfO₂(-111), changing how the surface is ended"], "definition": "The energy of the slab with one adsorbate, less those of the relaxed clean slab and the free adsorbate, so that a negative one means binding. It has no zero-point, thermal or spin–orbit term.", "method": "Plane-wave PAW DFT, with a dipole correction and Gaussian smearing of 0.01 eV, extrapolated to none. r²SCAN+rVV10 relaxed the slabs at a cutoff of 570 eV with the Γ point. rev-vdW-DF2, RPBE-D3, HSE06-D3 and ωB97M-V are self-consistent single points on those structures, at 510 eV (570 for ωB97M-V). D3 is the dftd3 library's, with zero damping for RPBE and Becke–Johnson damping for HSE06. The free adsorbate is in a box, at Γ. The DFT code's cutoffs are the middle of a smooth edge, and its single points have its search for lower electronic states. Its runs with the adsorbate are spin-polarised, with the total moment held.", "slab": "The slab was cut from the bulk crystal, with 3 trilayers, of which the lowest is held. Its back is bare and relaxed. Its cell has 72 O and 36 Hf, and one adsorbate on one side, which is 0.76 per nm².", "search": "The learned potential PET-MAD with D3 and another learned potential proposed poses from 208 starts and 48 further moves. DFT took a few steps in 10 trials, and went on to relax 4. The search was for the whole molecule, and didn't look for its reactions, whose products may lie much lower. Starts were put in contact, so a barrier may lie between the gas and a structure here.", "known_errors": "Against 25 measured energies of small molecules on bare MgO, TiO₂ and ZnO, r²SCAN+rVV10 passed our check. It missed them by 0.12 eV on average (20% of their mean), always binding too strongly, and changes between like cases by 0.08 eV (23%). The other methods' errors in the energies were 9% in rev-vdW-DF2, 17% in RPBE-D3, 24% in HSE06-D3 and 19% in ωB97M-V. None of those adsorbates had F, so this case counts as unchecked. In 76 adsorptions of molecules on silicon and, less often, its oxide and nitride, mostly weak ones, the mean differences from our values corrected to CCSD(T) were 8% (0.05 eV) for r²SCAN+rVV10, 10% for rev-vdW-DF2, 12% for ωB97M-V, 15% for RPBE-D3 and 17% for HSE06-D3. In 70 random cases, two searches that were at least as thorough as this one differed by over 0.05 eV in five (by up to 1.2 eV, or about 50%), and in a sixth only one of them found a minimum with the molecule whole. So a lower structure is missed in a few per cent or more. In 25 cases, 1.3 to 2 times the area moved the energy by 0.02 eV on average (1%), and 0.19 at most. In 27 cases on nine crystalline faces, a slab half as thick again moved it by 0.01 eV on average (1%) and 0.08 at most, but on rutile TiO₂(110) the thickness moved it by up to 0.3 eV (12%).", "adsorption_energy_eV": {"r²SCAN+rVV10": -1.3, "rev-vdW-DF2": -1.16, "RPBE-D3": -0.81, "HSE06-D3": -1.22, "ωB97M-V": -1.28}, "agreement": "The 5 functionals agree on the sign. They span 0.49 eV, or 38% of r²SCAN+rVV10's value.", "in_r²SCAN+rVV10": {"geometry": {"about": "A bond here is a distance within 0.4 Å of the sum of two covalent radii, or 0.3 Å with H.", "binding": "Its C is bonded to 1 O of the surface; 1 of its F is bonded to 1 Hf of the surface.", "bonds_to_the_surface": {"adsorbate C (which had bonds to 3 F) to surface O (which had bonds to 2 Hf)": {"ang": [1.28], "bond_index_ICOBI": [1.19]}, "adsorbate F (which had bonds to 1 C) to surface Hf (which had bonds to 6 O)": {"ang": [2.42], "bond_index_ICOBI": [0.18]}}, "height_of_its_lowest_C_over_the_outermost_O_ang": 1.27, "its_most_changed_bonds_free_and_adsorbed_ang": {"C–F": [[1.32, 1.436], [1.32, 1.344], [1.32, 1.331]]}, "angles_free_and_adsorbed_deg": {"at its bonded C": [[111.2, 111.2, 111.2], [105.1, 105.4, 107.4]]}, "largest_move_in_the_slab_but_for_H_ang": {"O": 0.38}, "shortest_distance_to_its_periodic_images_ang": 9.7}, "parts_of_the_energy_eV": {"straining_the_slab": 2.69, "straining_the_adsorbate": 0.37, "joining_the_two_in_those_shapes": -4.36}, "rVV10's_term_within_the_whole_eV": -0.26, "bader_charges_e": {"net_on_the_adsorbate's_atoms": 0.54, "at_its_closest_bonds_before_and_after": {"adsorbate C (which had bonds to 3 F)": [1.99, 2.53], "surface O (which had bonds to 2 Hf)": [-1.25, -1.35], "adsorbate F (which had bonds to 1 C)": [-0.66, -0.65], "surface Hf (which had bonds to 6 O)": [2.69, 2.64]}}, "dipole_of_the_free_adsorbate_debye": 0.27, "shift_of_the_vacuum_level_on_adsorption_eV": 0.11, "moments_muB": {"free_adsorbate": 1.0, "clean_slab": 0.0, "slab_with_the_adsorbate": 1.0, "of_which_on_the_adsorbate_by_hirshfeld": 0.01, "largest_on_an_atom_of_the_slab": {"Hf": 0.39}}, "vibrations": {"about": "Harmonic and unscaled. The slab is fixed but for atoms bonded to the adsorbate (unless 6.5 or more times as heavy as their partner), so some modes are partly the slab's. The zero-point change is with all of it fixed. The adsorbed list has only modes with over 12% of their kinetic energy on the adsorbate. Modes against the surface are rough, and those under 100 cm⁻¹ aren't listed.", "free_per_cm": [1230, 1227, 1079, 700, 505, 505], "adsorbed_per_cm": [1395, 1158, 1018, 870, 675, 613, 594, 466, 412, 220, 181, 162], "change_of_zero_point_energy_on_adsorption_eV": 0.08}, "other_relaxed_structures": [{"binding": "Its C is bonded to 1 O of the surface.", "closest_bonds": ["adsorbate C (which had bonds to 3 F) to surface O (which had bonds to 2 Hf), 1.29 Å"], "energy_from_the_same_zero_eV": -1.29}], "structure": {"about": "In Å, from the slab's nearest atom, with z along the outward normal.", "cell_ang": [[11.87, 0.0, 0.0], [-4.945, 11.033, 0.0], [0.0, 0.0, 26.0]], "adsorbate": ["C -0.04 0.44 1.20", "F 0.01 -0.48 2.17", "F 0.86 1.39 1.50", "F -1.32 1.08 1.36"], "nearest_atoms_of_the_slab": ["O 0.00 0.00 0.00", "Hf -1.86 0.94 -1.00", "O -0.39 2.53 -1.05", "O -2.80 2.84 -0.59", "O -2.71 -1.03 -0.71", "Hf 1.06 -0.88 -1.71", "Hf 1.52 3.10 -1.55", "O 3.40 2.70 -0.69", "O 2.79 -0.90 -0.59", "O 1.94 1.09 -2.06", "O -0.19 -2.44 -1.21", "O -0.72 0.07 -2.51"]}}, "orbital_levels_from_the_vacuum_eV": {"about": "A thin slab's edges differ from a thick crystal's, and may be those of either face. An empty level within 1.2 eV of the vacuum is left out.", "r²SCAN+rVV10": {"clean_slab_over_the_whole_zone": {"highest_filled": -6.84, "lowest_empty": -2.36}, "free_adsorbate": {"highest_filled": -6.77, "lowest_empty": -2.92}, "clean_slab_on_the_mesh": {"highest_filled": -6.86, "lowest_empty": -2.3}, "with_the_adsorbate_on_the_mesh": {"highest_filled": -3.52, "lowest_empty": -2.49, "shares_of_those_on_the_adsorbate": [0.02, 0.01]}}, "HSE06": {"clean_slab_over_the_whole_zone": {"highest_filled": -7.52, "lowest_empty": -1.91}, "free_adsorbate": {"highest_filled": -7.68, "lowest_empty": -2.9}, "with_the_adsorbate_on_the_mesh": {"highest_filled": -3.63, "lowest_empty": -2.08, "shares_of_those_on_the_adsorbate": [0.02, 0.03]}}}, "runs_below": "They are those on the slab with its adsorbate, and any that ran out of memory. The references' had like inputs, and are left out with their warnings. The first steps were stopped after six on purpose, which the DFT code can call a failure.", "run_times": ["relaxations with a learned potential, and not DFT (112 atoms): 22 s on one shared H100.", "search for poses with the learned potential PET-MAD-S 1.6.0 and D3 (112 atoms): 1,154 s on 16 vCPUs (Intel Xeon).", "r²SCAN+rVV10 first steps from several poses in the DFT code, 3 runs (112 atoms): 317 to 1,012 s each on 8 vCPUs (AMD EPYC, Intel Xeon).", "r²SCAN+rVV10 relaxation, 4 runs (112 atoms): 160 to 757 s each on 8 vCPUs (AMD EPYC, Intel Xeon).", "r²SCAN+rVV10 forces at displaced structures, for vibrations, in the DFT code (112 atoms): 3,915 s on 8 vCPUs (Intel Xeon).", "r²SCAN+rVV10 single point, 2 runs (112 atoms): 323 to 417 s each on 8 vCPUs (AMD EPYC).", "rev-vdW-DF2 and RPBE single points (112 atoms): 509 s on 8 vCPUs (Intel Xeon).", "run in the DFT code that needed more memory, 2 runs: 676 to 2,015 s each on 8 vCPUs (AMD EPYC, Intel Xeon).", "HSE06 single point (112 atoms): 1,546 s on 16 vCPUs (Intel Xeon).", "run in the DFT code that needed more memory: 6,805 s on 16 vCPUs (Intel Xeon).", "ωB97M-V single point (112 atoms): 3,132 s on 32 vCPUs (Intel Xeon)."]}